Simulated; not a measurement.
{"formula": "Rb4BiPa3O12", "space_group": "Im-3m", "property": "orbital make-up of the electronic states", "method": {"name": "r²SCAN, with Löwdin's projections of the states", "program": "our DFT code", "known_error": "In our tests on 61 crystals, our DFT code and VASP agreed within 0.05 eV on a centre and 1 point on a share nine times in ten, but another choice of orbitals often changes a share by 10 to 60% of itself, and typically moves a centre by 0.1 eV, or by 0.3 for an early metal's d and 0.7 for a metal's p."}, "notes": ["Our DFT code projects the states on free atoms' orbitals, made orthogonal by Löwdin's method, and our own script averages over energy, so counts and shares are approximate.", "A shell's centre is the mean energy of the middle 80% of its filled states, over all its element's atoms, and its marks are the means around their 10% and 90% points. Its count includes its share of the bonds, so a formally empty shell has one too.", "What a shell has below the lowest energy that is counted, as in the 2s bands of N, O and F, is left out, so its count can be short.", "Energies are from the valence-band top, and states are counted down to −12 eV, or −17 for Rb 4p and Bi 6s. A shell may have gaps between its marks, so its centre is a mean and needn't be a level. Weight in a distant band can pull a mark far out, and the centre too.", "In reality the 5f states of Pa are much changed by spin–orbit coupling and by correlation, which are left out, so their figures are only a rough guide.", "The shares of the highest filled and the lowest empty state are means over any states that are degenerate with them. Those within 0.3 eV can differ, since a flatter band nearby can outweigh that state.", "The rest of the states lies in shells that aren't named, such as most elements' outer s, or in no orbital, as between the atoms. Most metals' empty p shells aren't projected on, so their neighbours' counts and shares take in part of that weight.", "The d shell of Pa is wide enough to take in part of the neighbours' states, so its weight in the filled states can be too high.", "These states are calculated without spin–orbit coupling, which would split Bi 6p and Rb 4p.", "The remaining notes are on the crystal's structure and ground state.", "Few compounds of Pa have been made, so a missing competing phase is likelier than usual.", "Where empty 5f levels set the gap, that in r²SCAN can be far narrower than a hybrid functional's, and we haven't tested it against measurement.", "With spin–orbit coupling a gap in r²SCAN is usually too narrow, so it needn't be nearer the real one than the gap without."], "structure": {"cell": {"a": 8.681}, "sites": [["Rb", "8c", 0.25, 0.25, 0.25], ["Bi", "2a", 0, 0, 0], ["Pa", "6b", 0, 0.5, 0.5], ["O", "12d", 0.25, 0, 0.5], ["O", "12e", 0.2471, 0, 0]], "relaxed_in": "r²SCAN", "starting_structure": "a calculated one from the Alexandria database"}, "values": {"filled_shells": {"Rb 4p": {"electrons_per_atom": 5.9, "centre_eV": -8.6, "lower_mark_eV": -8.8, "upper_mark_eV": -8.3}, "Bi 6s": {"electrons_per_atom": 1.1, "centre_eV": -8.26, "lower_mark_eV": -11.9, "upper_mark_eV": -7.5}, "Bi 6p": {"electrons_per_atom": 1.1, "centre_eV": -3.48, "lower_mark_eV": -4.3, "upper_mark_eV": -2.1}, "Pa 6d": {"electrons_per_atom": 1.7, "centre_eV": -2.52, "lower_mark_eV": -5.4, "upper_mark_eV": -1.5}, "Pa 5f": {"electrons_per_atom": 1.5, "centre_eV": -1.42, "lower_mark_eV": -2.6, "upper_mark_eV": -0.3}, "O 2p": {"electrons_per_atom": 4.8, "centre_eV": -1.47, "lower_mark_eV": -3.3, "upper_mark_eV": -0.3}}, "shares_within_0.3_eV_of_the_valence_band_top_percent": {"O 2p": 87, "Pa 5f": 6, "the rest": 6}, "shares_within_0.3_eV_of_the_conduction_band_bottom_percent": {"O 2p": 45, "Bi 6s": 26, "Pa 5f": 11, "Pa 6d": 5, "the rest": 13}, "shares_of_the_highest_filled_state_percent": {"O 2p": 73, "Pa 5f": 16, "Bi 6p": 1, "the rest": 10}, "shares_of_the_lowest_empty_state_percent": {"O 2p": 46, "Bi 6s": 30, "Pa 6d": 8, "the rest": 16}}, "ground_state": {"method": "r²SCAN", "program": "our DFT code", "energy_above_hull_meV_per_atom": 5, "magnetic_order": "none"}, "notes_on_the_results": {"notes": ["The highest energy at which Rb 4p holds most of the states is −8.43 eV, with no empty range between that and the next filled states."]}, "run_times": {"this_property": ["Our DFT code, r²SCAN single point with density of states (20 atoms, 4×4×4 k-mesh, 9×9×9 k-mesh for the density of states): 8 s on 16 vCPUs (AMD EPYC)."]}}